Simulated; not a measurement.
{"formula": "MnPS3", "space_group": "C2/m", "property": "vacancy", "of": {"defect": "Mn vacancy", "charge": 0}, "method": {"name": "r²SCAN+rVV10 supercell, relaxed in a fixed cell", "program": "dft", "known_error": "In 25 pure metals the vacancy's energy was 0.3 eV from the measured one on average and up to 1.1 eV off, and five vacancies other than O's in compounds with a gap were 0.2 to 1.1 eV too low; no alloy or metallic compound was checked, and of magnetic compounds only two oxides, whose O vacancies were 0.3 and 0.9 eV too high."}, "notes": ["It is in an antiferromagnetic supercell of 60 atoms that repeats every 10.4 Å.", "In the compound the chemical potential of Mn is at most its element's, and wherever it is lower, the vacancy costs less by as much.", "Only the neutral defect was calculated, though in a crystal with a gap a charged one may cost less.", "The remaining notes are on the crystal's structure and ground state.", "Without a U, the gap in r²SCAN+rVV10 of a compound with moments on an open d shell can be several times too narrow.", "r²SCAN+rVV10 can choose the wrong magnetic order, or give one to a crystal that really has none."], "structure": {"cell": {"a": 6.03, "b": 10.45, "c": 6.781, "beta": 107.02}, "sites": [["Mn", "4g", 0, 0.1673, 0], ["P", "4i", 0.4438, 0, 0.8305], ["S", "4i", 0.2558, 0, 0.248], ["S", "8j", 0.2449, 0.3373, 0.2497]], "relaxed_in": "r²SCAN+rVV10", "starting_structure": "a calculated one from the Materials Project"}, "values": {"formation_energy_with_its_atom_put_in_its_element_eV": 3.41, "the_same_with_no_atom_moved_eV": 3.86, "element_as": "antiferromagnetic δ-Mn (space group Im-3m, lower in r²SCAN+rVV10 than its usual form)", "change_of_net_moment_muB": 3.1}, "ground_state": {"method": "r²SCAN+rVV10", "program": "dft", "energy_above_hull_meV_per_atom": 0, "magnetic_order": "antiferromagnetic"}, "notes_on_the_results": {"notes": ["Relaxing moves the nearest atoms: 6 S by up to 0.18 Å outwards.", "The crystal's gap in r²SCAN+rVV10 is 1.88 eV, and the vacancy leaves 1.0 empty states in it, about 0.4 eV above the valence band, and 1.0 empty states about 0.1 eV above the valence band. Further empty levels lie down to about 0.2 eV under the conduction band.", "A learned potential (PET-OMat) gave DFT its first guess, and found no other low minimum by pushing the atoms around this vacancy. Seven further starting structures for DFT had a new bond between two of the vacancy's anions, or one anion moved into the empty site. Those gave no clearly lower form. Also relaxed: the same site from a starting structure with bonded anions, 1.23 eV higher (its largest move is S's 0.87 Å and its shortest new contact is S–S at 2.11 Å); the same site from a starting structure with an anion in the empty site, 1.52 eV higher (its largest move is S's 2.44 Å and its shortest new contact is S–S at 2.07 Å)."]}, "run_times": {"this_property": ["The learned potential PET-OMat, relaxations of a supercell with a vacancy (59 atoms, 1 defect position): 51 s on 16 vCPUs (AMD EPYC).", "r²SCAN+rVV10 relaxation in a fixed cell, 9 runs (6 k-points, spin-polarised): from 18 s (60 atoms, 5 steps) to 1.8 min (59 atoms, 11 steps) on 16 vCPUs (AMD EPYC), summing to 11 min.", "r²SCAN+rVV10 single point, 7 runs (spin-polarised): from 8 s (10 atoms, 96 k-points) to 37 s (59 atoms, 16 k-points) on 16 vCPUs (AMD EPYC), summing to 2.9 min.", "r²SCAN+rVV10 single point (10 atoms, 36 k-points, spin-polarised): 9 s on 4 vCPUs (AMD EPYC).", "Together these used 3.8 vCPU-hours.", "Its runs, timed or not, include those on the perfect crystal, but not any shared ones behind its element's energy."]}}